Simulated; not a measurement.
{"formula": "Sr4ScV3O12", "space_group": "I4/mmm", "property": "band gap and magnetic moments under pressure", "method": {"name": "r²SCAN+U (U = 1 eV on V), from cells of slightly less and more volume with the shape and atoms relaxed, at 0 K", "program": "dft", "known_error": "In our tests of r²SCAN on nine mostly stiff crystals without moments, the gap's dE/d ln V was on average 1.0 eV from the measured one and its dE/dP 7 meV per GPa, though a soft crystal's error per GPa can be many times that, and those tests say nothing of a magnet's slopes."}, "notes": ["The remaining notes are on the crystal's structure and ground state.", "r²SCAN+U can choose the wrong magnetic order, or give one to a crystal that really has none.", "A U can give moments to a compound with one d electron that really has none, as it does the metal SrVO₃, and VO₂, whose ions really pair.", "With a U, an order of the d orbitals can distort a crystal far more than it really does."], "caution": "The crystal's structure or ground state is in some doubt; see the notes after the results.", "values": {"gap_slope_with_pressure_meV_per_GPa": -16.4, "gap_slope_with_log_volume_eV": 2.9, "least_direct_gap_slope_with_log_volume_eV": null, "log_moment_slope_with_log_volume": 0.31, "hydrostatic_bulk_modulus_GPa": 177}, "structure": {"cell": {"a": 7.761, "c": 7.868}, "sites": [["Sr", "8f", 0.25, 0.25, 0.25], ["Sc", "2a", 0, 0, 0], ["V", "2b", 0, 0, 0.5], ["V", "4c", 0, 0.5, 0], ["O", "4d", 0, 0.5, 0.25], ["O", "4e", 0, 0, 0.261], ["O", "8i", 0.2639, 0, 0], ["O", "8j", 0.2573, 0.5, 0]], "relaxed_in": "r²SCAN+U (U = 1 eV on V)", "starting_structure": "a calculated one from the Alexandria database"}, "ground_state": {"method": "r²SCAN+U", "program": "dft", "energy_above_hull_meV_per_atom": 35, "band_gap_eV": 0.26, "magnetic_order": "ferromagnetic", "kind_of_order_is_decided_in_this_method": false}, "notes_on_the_results": {"notes": ["With 1% less and more volume (steps of 0.01 in ln V), and the shape and atoms relaxed, in the same magnetic order, the pressure changes by +1.81 and −1.73 GPa, which is a bulk modulus of 177 GPa. Each 1% of volume changes a by 0.32% and c by 0.36%.", "The r²SCAN+U gap changes by −29 meV when squeezed and by +29 meV when stretched, so dE/d ln V is 2.90 eV and dE/dP is −16.4 meV per GPa.", "The least direct gap is given no slope, since the cell folds the bands of a smaller one.", "The integral of the spin density's size, which is 0.12 μB per atom, changes by −0.31% when squeezed and by +0.32% when stretched, so d ln m/d ln V is 0.31. The net moment doesn't change.", "The remaining notes are on the crystal's structure and ground state.", "The crystal's relaxation began in space group Im-3m with 20 atoms in the primitive cell, and didn't keep that symmetry.", "The magnetic order is undecided, since the lowest states are too close to rank with confidence.", "The gap depends on the order: in r²SCAN+U and on the same k-points, another state, with opposed spins and no net moment, has a gap that is 0.24 eV wider."]}, "run_times": {"this_property": ["r²SCAN+U relaxation in a fixed cell, 5 runs (20 atoms, 192 k-points, spin-polarised): from 19 s to 48 s (both of those: 4 steps) on 16 vCPUs, summing to 2.7 min.", "r²SCAN+U single point with band energies, 3 runs (20 atoms, 192 k-points, bands at 60 k-points, spin-polarised): 35 to 40 s each on 16 vCPUs, summing to 1.9 min.", "Together these used 73 vCPU-minutes."]}}